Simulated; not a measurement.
{"formula": "Sc5GaSn3", "space_group": "P6_3/mcm", "property": "electric field gradients and quadrupole couplings", "method": {"name": "r²SCAN", "program": "dft", "known_error": "In our tests on 74 crystals, none a known magnet or with a U, 83 quadrupole couplings lay typically 10% from the measured ones, but small ones can be far off, and in four salts with nearly degenerate d orbitals Fe's Mössbauer splittings were mostly 1.6 to 3 times too large."}, "notes": ["The gradients are for atoms at rest. Vzz is the tensor's principal value of largest size. A coupling is the size of eQVzz/h, for the isotope's tabulated quadrupole moment Q (Stone, IAEA, INDC(NDS)-0833, 2021). A site's number counts its element's sites in the structure's order.", "Spin–orbit coupling is left out, which can move the gradients at and beside Sn. In our tests it moved some heavy elements' by next to nothing, and Bi's in Bi₂Se₃ by over half.", "The gradients are those of the magnetic state, whose order, uneven filling of the orbitals or slight distortion can give a site a gradient or an asymmetry that the structure's symmetry forbids. Where it makes a site's atoms differ, the largest is given. An NQR line leaves out the hyperfine field of that order, which would split it."], "caution": "Some of these results are doubtful; see the notes after them.", "values": {"sites": {"Sc1": {"Vzz_1e21_V_per_m2": -0.51, "asymmetry": 0.0, "isotope": "45Sc", "quadrupole_coupling_size_MHz": 2.73, "highest_NQR_line_MHz": 0.585}, "Sc2": {"Vzz_1e21_V_per_m2": -0.95, "asymmetry": 0.96, "isotope": "45Sc", "quadrupole_coupling_size_MHz": 5.08, "highest_NQR_line_MHz": 0.979}, "Ga": {"Vzz_1e21_V_per_m2": 1.82, "asymmetry": 0.0, "Vzz_axis": "along c (towards a neighbouring Ga)", "isotope": "69Ga", "quadrupole_coupling_size_MHz": 7.52, "highest_NQR_line_MHz": 3.76}, "Sn": {"Vzz_1e21_V_per_m2": 10.0, "asymmetry": 0.76}}}, "structure": {"cell": {"a": 8.661, "c": 6.098}, "sites": [["Sc", "4d", "1/3", "2/3", 0], ["Sc", "6g", 0.2617, 0, 0.25], ["Ga", "2b", 0, 0, 0], ["Sn", "6g", 0.6126, 0, 0.25]], "relaxed_in": "r²SCAN", "starting_structure": "a calculated one from the Open Quantum Materials Database"}, "ground_state": {"method": "r²SCAN", "program": "dft", "energy_above_hull_meV_per_atom": 0, "magnetic_order": "antiferromagnetic", "kind_of_order_is_decided_in_this_method": false}, "notes_on_the_results": {"notes": ["By Löwdin's projections, Ga's p orbital along the axis of Vzz holds 0.75 electrons, and the two across it 0.85 each on average. These counts move charge from anions to cations, so they compare only between sites with like neighbours, and to about 0.03 electron. In our tests an imbalance of under 0.2 electron followed the gradient poorly.", "At Sc1, Sc2 and Sn, a coarser mesh of k-points may change the gradient by up to a quarter, or by 0.04 × 10²¹ V/m² where it is small.", "Where the asymmetry is near 1, Vzz's sign and axis say little.", "The remaining notes are on the crystal's structure and ground state.", "The magnetic order is undecided, since the lowest states are too close to rank with confidence. DFT often gives a metal weak moments that the real one lacks, so this one's may not be real."]}, "run_times": {"this_property": ["r²SCAN single point with electric field gradients, 2 runs (18 atoms, spin-polarised): 93 s (288 k-points) and 4.6 min (704 k-points) on 16 vCPUs.", "r²SCAN single point (18 atoms, 288 k-points, spin-polarised): 1.8 min on 16 vCPUs (AMD EPYC).", "Together these used 2.1 vCPU-hours."]}}